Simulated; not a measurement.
{"material": "amorphous SiO₂/largely crystalline HfO₂ with an oxide layer of 50% Ta and 50% Tl", "family": "dipole layers between amorphous silica and largely crystalline hafnia", "design": {"dopant": "Tl", "codopant": "Ta", "share": 50}, "added_cations_1e14_per_cm2": {"Ta": 3.63, "Tl": 3.63}, "method": "Learned potentials made this structure. NEP89 quenched the two films, and PET-MAD relaxed them, and then, with every mass set to 25 u, melted the middle of the stack at 5000 K, held it at 3200 K for 4.5 ps, cooled it to 1400 K in 9 ps and then to 100 K, and relaxed it. r²SCAN at 500 eV (PAW, Γ point, dipole correction) then relaxed it for up to 12 steps, towards 0.12 eV/Å. Atoms tagged 0 stayed where the potentials put them, and those tagged 2 moved as one body. The undoped stacks' and crystalline oxides' values were calculated beforehand in the DFT code, with the same PAW files. A threshold shift is the vacuum step of a blank, which is the same stack with a layer of HfO₂, less this stack's.", "check_against_measurements": "This method missed its check: for six elements, differences between mean shifts were 0.32 V off, where 0.25 was allowed and predicting no change gives 0.44. That supports a large change's direction, and not its size. The other quantities are unchecked. No measured shift was compared for Tl.", "limits": "There is no silicon channel, gate metal or fixed charge, and the layer was put at the interface by hand. The potentials have no explicit long-range electrostatics. PET-MAD's energies favour large dipoles more than r²SCAN's do, so it probably exaggerates differences between layers. The slab's free faces can set its gap. The melt's height is fixed by an assumed volume for each oxide, which the added thickness mostly repeats.", "note": "This is one small glass. Its step scatters from glass to glass by 0.6 to 1.2 V, depending on the layer, so only the mean of many is a prediction. A state's shares are as the DFT code divides it among the atoms, and another division would give other shares.", "zero_of_the_shifts": "The blank only adds HfO₂ to HfO₂, which should shift nothing, yet its vacuum step lies 0.26 ± 0.05 V from that of the stack with no layer, for an unknown cause. So the zero of these shifts is unsure by about that much, and those from the blank were mostly more negative than the measured ones.", "threshold_shift_of_all_cells_V": {"mean": -0.627, "standard_error": 0.073, "cells": 128, "mean_from_the_stack_with_no_layer": -0.362}, "r2SCAN": {"vacuum_step_hafnia_less_silica_eV": 0.049, "slab_gap_eV": 3.854, "highest_filled_state_shares": {"O": 0.74, "Si": 0.04, "Hf": 0.0, "Ta": 0.0, "Tl": 0.22}, "lowest_empty_state_shares": {"O": 0.36, "Si": 0.02, "Hf": 0.06, "Ta": 0.25, "Tl": 0.31}, "threshold_shift_V": -0.503, "largest_force_left_eV_per_angstrom": 0.11, "dopants": {"Ta": {"effective_coordination_number": 4.88, "oxygen_bond_angstrom": 1.932, "share_of_its_oxygens_on_Si": 0.37, "share_of_its_oxygens_on_Hf": 0.58}, "Tl": {"effective_coordination_number": 4.0, "oxygen_bond_angstrom": 2.71, "share_of_its_oxygens_on_Si": 0.78, "share_of_its_oxygens_on_Hf": 0.22}}, "Si_O_Si_bridges": 43, "oxygens_on_one_Si": 10, "O_O_bonds": 0}, "structure_from_the_learned_potentials": {"cell_angstrom": [10.5, 10.5, 30.0], "elements": "O O Si Si Si O O O Si O O Si O O Si O Si O Si Si O O O O O Si O Si O O O O Si O Si Si O O Si O O O O Si O O O O O O Si O O Si O O O O O O Si O Si O Si Si O O O Si Si O O O O O O O Hf O O Hf O Hf O Hf Hf O Hf O Hf Hf O O Hf O O O Hf O O O O O O Hf O O Hf O O Hf O O Hf O Hf O Hf O Hf Hf Hf O Hf O Hf O O O Hf O O O O O O O O O Hf O O Hf Ta Ta O Ta O Ta O O Tl Tl O Tl Tl O O O O O O O", "tags": "11100011100110011011101000011110000000100010011110101111001111101011100022111121112122111221121122212221122111211111211112212211121212112211111211111111111111111111", "positions_angstrom": [[5.59, 6.131, 10.418], [6.714, 0.742, 10.941], [8.977, 6.709, 10.973], [5.177, 0.056, 7.095], [10.236, 8.836, 7.48], [8.065, 0.122, 8.794], [1.655, 1.937, 15.712], [1.965, 9.372, 10.155], [7.643, 1.29, 12.175], [1.141, 4.42, 7.874], [4.697, 5.555, 5.914], [0.133, 1.532, 11.98], [7.712, 2.932, 12.014], [2.021, 5.082, 5.509], [1.091, 3.98, 6.308], [10.242, 7.736, 11.18], [4.765, 6.698, 13.71], [6.965, 6.523, 7.057], [6.707, 10.256, 9.67], [4.852, 4.838, 9.727], [1.21, 6.729, 9.438], [5.476, 10.496, 8.658], [8.338, 6.788, 9.483], [4.266, 1.364, 6.696], [8.49, 2.088, 7.065], [3.159, 6.142, 6.04], [2.283, 10.496, 5.724], [3.769, 2.629, 11.341], [3.434, 3.698, 14.782], [0.812, 1.221, 10.548], [3.228, 5.024, 9.685], [9.384, 10.019, 6.685], [2.674, 8.983, 6.238], [4.204, 9.258, 6.815], [2.622, 1.268, 6.708], [8.585, 3.684, 6.721], [8.774, 4.814, 7.902], [2.877, 6.382, 7.627], [2.119, 0.539, 9.87], [6.706, 0.15, 6.488], [2.934, 7.616, 5.356], [1.292, 8.655, 7.069], [9.194, 0.753, 11.974], [8.154, 0.487, 7.216], [1.854, 2.555, 6.129], [6.411, 8.745, 10.263], [4.931, 3.408, 10.46], [7.077, 0.675, 13.531], [2.409, 3.334, 11.633], [9.471, 7.399, 7.288], [1.23, 0.717, 14.77], [7.084, 4.106, 6.13], [7.71, 7.175, 11.875], [8.914, 3.951, 12.412], [4.635, 2.49, 12.776], [6.088, 3.628, 14.747], [10.009, 3.853, 5.875], [5.543, 4.683, 8.278], [4.67, 5.19, 13.101], [8.629, 4.559, 13.879], [6.246, 7.412, 11.177], [3.947, 2.185, 17.321], [0.746, 8.25, 9.947], [2.164, 1.002, 8.268], [4.759, 3.718, 13.855], [2.068, 5.464, 8.69], [9.261, 5.174, 11.385], [3.456, 1.124, 10.65], [6.702, 7.917, 17.294], [8.352, 6.4, 7.92], [6.032, 5.204, 6.804], [10.206, 9.215, 9.061], [9.382, 3.271, 22.999], [1.876, 10.132, 22.381], [10.071, 1.752, 21.09], [3.649, 8.035, 20.811], [3.88, 7.913, 16.798], [9.58, 6.282, 19.024], [3.319, 8.532, 22.829], [2.207, 3.358, 18.784], [10.233, 5.06, 21.206], [0.181, 6.192, 17.207], [9.961, 8.616, 24.644], [5.86, 3.512, 21.689], [1.907, 1.537, 24.306], [3.088, 1.496, 22.643], [8.049, 4.631, 19.009], [4.972, 5.593, 21.753], [3.715, 1.817, 19.299], [4.136, 3.314, 22.795], [8.693, 1.353, 22.795], [0.527, 10.355, 20.767], [1.43, 8.758, 20.006], [6.817, 4.688, 23.54], [6.06, 10.466, 21.683], [1.056, 0.989, 13.189], [9.773, 6.966, 22.758], [7.219, 7.679, 24.571], [5.944, 6.552, 23.619], [3.799, 10.327, 18.978], [9.887, 10.107, 22.504], [1.512, 3.488, 22.506], [1.988, 8.584, 24.459], [6.782, 2.066, 22.672], [7.3, 2.771, 18.715], [0.633, 6.858, 24.219], [1.73, 6.748, 22.521], [2.172, 1.579, 20.739], [5.678, 7.245, 20.66], [1.678, 6.524, 18.756], [1.899, 4.963, 24.529], [10.328, 9.959, 17.297], [7.607, 4.343, 20.963], [0.997, 7.212, 15.604], [8.157, 8.215, 18.887], [6.568, 9.026, 20.15], [8.726, 5.176, 22.76], [6.639, 5.004, 17.152], [0.798, 3.417, 20.491], [8.428, 10.309, 18.13], [0.409, 6.871, 20.5], [3.03, 5.108, 22.82], [0.519, 3.32, 24.2], [7.111, 6.494, 19.398], [8.389, 8.475, 23.166], [9.903, 1.355, 24.487], [3.083, 8.527, 18.856], [0.224, 0.631, 18.883], [9.535, 8.531, 20.423], [7.386, 10.269, 23.163], [3.411, 5.061, 19.159], [9.923, 5.146, 24.54], [7.803, 0.733, 20.804], [5.403, 8.324, 22.382], [7.404, 6.907, 22.105], [1.203, 4.57, 16.612], [3.949, 6.699, 23.881], [4.314, 10.456, 23.067], [2.377, 10.027, 14.784], [4.892, 1.496, 20.983], [8.722, 1.548, 19.283], [9.761, 3.443, 19.115], [4.715, 3.693, 19.807], [0.695, 10.205, 24.093], [2.463, 8.311, 15.603], [2.695, 3.423, 16.512], [3.832, 5.006, 17.139], [5.523, 6.56, 17.016], [4.582, 6.806, 18.871], [7.799, 4.181, 15.593], [5.643, 6.622, 15.076], [8.339, 2.582, 16.081], [8.346, 9.132, 14.16], [4.666, 10.345, 13.059], [9.617, 8.131, 17.353], [1.599, 5.111, 12.875], [6.295, 1.017, 16.385], [9.029, 5.264, 16.611], [1.736, 9.177, 17.285], [3.378, 7.415, 14.138], [2.304, 5.01, 20.815], [10.378, 0.049, 15.4], [5.341, 7.655, 12.515], [10.281, 3.077, 12.343]]}, "structure_after_r2SCAN": {"cell_angstrom": [10.5, 10.5, 30.0], "elements": "O O Si Si Si O O O Si O O Si O O Si O Si O Si Si O O O O O Si O Si O O O O Si O Si Si O O Si O O O O Si O O O O O O Si O O Si O O O O O O Si O Si O Si Si O O O Si Si O O O O O O O Hf O O Hf O Hf O Hf Hf O Hf O Hf Hf O O Hf O O O Hf O O O O O O Hf O O Hf O O Hf O O Hf O Hf O Hf O Hf Hf Hf O Hf O Hf O O O Hf O O O O O O O O O Hf O O Hf Ta Ta O Ta O Ta O O Tl Tl O Tl Tl O O O O O O O", "tags": "11100011100110011011101000011110000000100010011110101111001111101011100022111121112122111221121122212221122111211111211112212211121212112211111211111111111111111111", "positions_angstrom": [[5.613, 6.106, 10.403], [6.68, 0.749, 10.92], [8.968, 6.675, 10.981], [5.177, 0.056, 7.095], [10.236, 8.836, 7.48], [8.065, 0.122, 8.794], [1.696, 1.721, 15.633], [1.956, 9.343, 10.144], [7.614, 1.245, 12.174], [1.141, 4.42, 7.874], [4.697, 5.555, 5.914], [0.094, 1.459, 11.948], [7.691, 2.891, 12.047], [2.021, 5.082, 5.509], [1.091, 3.98, 6.308], [10.236, 7.702, 11.174], [4.737, 6.579, 13.642], [6.965, 6.523, 7.057], [6.704, 10.249, 9.671], [4.852, 4.823, 9.726], [1.192, 6.72, 9.416], [5.476, 10.496, 8.658], [8.339, 6.767, 9.486], [4.266, 1.364, 6.696], [8.49, 2.088, 7.065], [3.159, 6.142, 6.04], [2.283, 10.496, 5.724], [3.767, 2.578, 11.287], [3.426, 3.57, 14.71], [0.784, 1.182, 10.514], [3.234, 5.042, 9.682], [9.384, 10.019, 6.685], [2.674, 8.983, 6.238], [4.204, 9.258, 6.815], [2.622, 1.268, 6.708], [8.585, 3.684, 6.721], [8.774, 4.814, 7.902], [2.877, 6.382, 7.627], [2.101, 0.507, 9.859], [6.706, 0.15, 6.488], [2.934, 7.616, 5.356], [1.292, 8.655, 7.069], [9.151, 0.701, 11.928], [8.154, 0.487, 7.216], [1.854, 2.555, 6.129], [6.411, 8.733, 10.257], [4.923, 3.368, 10.406], [7.039, 0.581, 13.5], [2.416, 3.304, 11.568], [9.471, 7.399, 7.288], [1.198, 0.522, 14.7], [7.084, 4.106, 6.13], [7.703, 7.165, 11.872], [8.907, 3.899, 12.419], [4.631, 2.401, 12.705], [6.091, 3.517, 14.655], [10.009, 3.853, 5.875], [5.543, 4.683, 8.278], [4.668, 5.079, 13.01], [8.672, 4.502, 13.9], [6.243, 7.394, 11.169], [3.972, 1.982, 17.25], [0.731, 8.23, 9.949], [2.164, 1.002, 8.268], [4.751, 3.62, 13.793], [2.068, 5.464, 8.69], [9.222, 5.135, 11.392], [3.445, 1.071, 10.62], [6.686, 7.721, 17.227], [8.352, 6.4, 7.92], [6.032, 5.204, 6.804], [10.206, 9.215, 9.061], [9.378, 3.035, 22.917], [1.872, 9.896, 22.298], [10.08, 1.512, 21.015], [3.636, 7.794, 20.728], [3.835, 7.684, 16.719], [9.599, 6.052, 19.002], [3.314, 8.296, 22.746], [2.224, 3.135, 18.68], [10.248, 4.819, 21.154], [0.177, 5.952, 17.18], [9.956, 8.38, 24.561], [5.867, 3.284, 21.624], [1.902, 1.301, 24.223], [3.083, 1.26, 22.56], [8.068, 4.418, 18.895], [4.972, 5.368, 21.675], [3.722, 1.595, 19.224], [4.131, 3.078, 22.712], [8.689, 1.117, 22.712], [0.501, 10.092, 20.69], [1.424, 8.523, 19.923], [6.813, 4.452, 23.457], [6.055, 10.24, 21.618], [1.017, 0.879, 13.136], [9.768, 6.73, 22.675], [7.215, 7.443, 24.488], [5.94, 6.316, 23.536], [3.794, 10.101, 18.891], [9.883, 9.871, 22.421], [1.507, 3.252, 22.423], [1.983, 8.348, 24.376], [6.768, 1.815, 22.589], [7.333, 2.548, 18.544], [0.629, 6.622, 24.136], [1.726, 6.512, 22.438], [2.183, 1.37, 20.648], [5.681, 7.012, 20.586], [1.678, 6.289, 18.666], [1.895, 4.727, 24.446], [10.297, 9.733, 17.225], [7.612, 4.088, 20.864], [0.945, 6.983, 15.542], [8.148, 7.995, 18.834], [6.567, 8.794, 20.081], [8.722, 4.94, 22.677], [6.586, 4.805, 17.042], [0.804, 3.173, 20.417], [8.407, 10.092, 18.05], [0.418, 6.624, 20.458], [3.026, 4.872, 22.737], [0.514, 3.084, 24.117], [7.116, 6.265, 19.312], [8.385, 8.239, 23.083], [9.898, 1.119, 24.404], [3.079, 8.3, 18.784], [0.209, 0.389, 18.804], [9.53, 8.32, 20.363], [7.382, 10.033, 23.08], [3.417, 4.845, 19.089], [9.919, 4.91, 24.458], [7.799, 0.512, 20.717], [5.399, 8.088, 22.299], [7.397, 6.672, 22.019], [1.2, 4.354, 16.53], [3.944, 6.463, 23.798], [4.31, 10.22, 22.984], [2.293, 9.787, 14.666], [4.892, 1.262, 20.896], [8.727, 1.329, 19.21], [9.775, 3.213, 19.061], [4.724, 3.479, 19.734], [0.69, 9.969, 24.01], [2.4, 8.093, 15.542], [2.705, 3.219, 16.455], [3.83, 4.797, 17.067], [5.496, 6.374, 16.934], [4.582, 6.586, 18.793], [7.788, 3.966, 15.553], [5.623, 6.493, 14.993], [8.297, 2.323, 15.884], [8.202, 9.025, 14.238], [4.631, 10.298, 13.05], [9.607, 7.893, 17.301], [1.568, 4.988, 12.936], [6.282, 0.785, 16.471], [9.007, 4.913, 16.757], [1.707, 8.961, 17.212], [3.314, 7.219, 14.049], [2.291, 4.786, 20.724], [10.34, -0.116, 15.344], [5.314, 7.597, 12.494], [10.263, 3.01, 12.308]]}, "run_times": ["melt and quench of 2 cells with the learned potential PET-MAD, 64 runs (164 atoms): 2,117 to 5,622 s each on 4 vCPUs (AMD EPYC, Intel Xeon).", "r²SCAN relaxation, 128 runs (164 atoms): 115 to 777 s each on 16 vCPUs (AMD EPYC, Intel Xeon).", "HSE06 single point, 4 runs (164 atoms): 643 to 810 s each on 16 vCPUs (AMD EPYC)."]}